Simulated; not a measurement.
{"formula": "Cs2As2OF10", "space_group": "P2_1/m", "property": "orbital make-up of the electronic states", "method": {"name": "r²SCAN, with Löwdin's projections of the states", "program": "our DFT code", "known_error": "In our tests on 61 crystals, our DFT code and VASP agreed within 0.05 eV on a centre and 1 point on a share nine times in ten, but another choice of orbitals often changes a share by 10 to 60% of itself, and typically moves a centre by 0.1 eV, or by 0.3 for an early metal's d and 0.7 for a metal's p."}, "notes": ["Our DFT code projects the states on free atoms' orbitals, made orthogonal by Löwdin's method, and our own script averages over energy, so counts and shares are approximate.", "A shell's centre is the mean energy of the middle 80% of its filled states, over all its element's atoms, and its marks are the means around their 10% and 90% points. Its count includes its share of the bonds, so a formally empty shell has one too.", "What a shell has below the lowest energy that is counted, as in the 2s bands of N, O and F, is left out, so its count can be short.", "Energies are from the valence-band top, and states are counted down to −12 eV, or −17 for Cs 5p and As 4s. A shell may have gaps between its marks, so its centre is a mean and needn't be a level. Weight in a distant band can pull a mark far out, and the centre too.", "The shares of the highest filled and the lowest empty state are means over any states that are degenerate with them. Those within 0.3 eV can differ, since a flatter band nearby can outweigh that state.", "The rest of the states lies in shells that aren't named, such as most elements' outer s, or in no orbital, as between the atoms. Most metals' empty p shells aren't projected on, so their neighbours' counts and shares take in part of that weight.", "The empty d shell of Cs isn't projected on, so the other atoms' shares take in part of that weight.", "These states are calculated without spin–orbit coupling, which would split Cs 5p.", "The remaining notes are on the crystal's structure and ground state.", "The gap of a halide in r²SCAN is typically 25 to 35% too narrow, by our tests."], "values": {"filled_shells": {"Cs 5p": {"electrons_per_atom": 6.0, "centre_eV": -4.45, "lower_mark_eV": -4.8, "upper_mark_eV": -3.1}, "As 4s": {"electrons_per_atom": 0.6, "centre_eV": -9.27, "lower_mark_eV": -9.9, "upper_mark_eV": -8.3}, "As 4p": {"electrons_per_atom": 1.0, "centre_eV": -5.35, "lower_mark_eV": -6.1, "upper_mark_eV": -3.9}, "O 2p": {"electrons_per_atom": 5.0, "centre_eV": -1.62, "lower_mark_eV": -6.9, "upper_mark_eV": 0.0}, "F 2p": {"electrons_per_atom": 5.6, "centre_eV": -2.55, "lower_mark_eV": -5.4, "upper_mark_eV": -1.2}}, "shares_within_0.3_eV_of_the_valence_band_top_percent": {"O 2p": 72, "F 2p": 26, "As 4p": 1, "the rest": 1}, "shares_within_0.3_eV_of_the_conduction_band_bottom_percent": {"As 4s": 36, "F 2p": 31, "O 2p": 4, "the rest": 29}, "shares_of_the_highest_filled_state_percent": {"O 2p": 72, "F 2p": 26, "As 4p": 1, "the rest": 1}, "shares_of_the_lowest_empty_state_percent": {"As 4s": 32, "F 2p": 28, "O 2p": 4, "the rest": 36}}, "structure": {"cell": {"a": 5.596, "b": 10.686, "c": 9.134, "beta": 104.79}, "sites": [["Cs", "4f", 0.1812, 0.0138, 0.2536], ["As", "2e", 0.2747, 0.25, 0.6147], ["As", "2e", 0.4885, 0.25, 0.981], ["O", "2e", 0.5037, 0.25, 0.7888], ["F", "2e", 0.0215, 0.25, 0.6923], ["F", "2e", 0.0658, 0.25, 0.4344], ["F", "2e", 0.4872, 0.25, 0.173], ["F", "2e", 0.5115, 0.25, 0.5226], ["F", "4f", 0.2664, 0.0846, 0.6079], ["F", "4f", 0.2623, 0.133, 0.9528], ["F", "4f", 0.2809, 0.6352, 0.9778]], "relaxed_in": "r²SCAN", "starting_structure": "a calculated one from the Materials Project"}, "ground_state": {"method": "r²SCAN", "program": "our DFT code", "energy_above_hull_meV_per_atom": 3, "magnetic_order": "none"}, "notes_on_the_results": {"notes": ["The highest energy at which Cs 5p holds most of the states is −4.19 eV, and the next band begins 0.05 eV above that."]}, "run_times": {"this_property": ["Our DFT code, r²SCAN single point with density of states (30 atoms, 45 k-points, 420-point k-mesh for the density of states): 87 s on 16 vCPUs (AMD EPYC)."]}}